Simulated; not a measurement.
{"formula": "Zr4RhPd3", "space_group": "Pm", "property": "optical response and colour of a metal", "method": {"name": "r²SCAN", "program": "dft", "known_error": "In our tests on 21 metals, its reflectance near 633 nm missed the measured one by 4 percentage points in the median, but by 19 to 28 in copper, TiN and AuAl₂, and in an earlier test by 38 in VN."}, "notes": ["The spectrum is that of independent particles, without local fields or spin–orbit coupling. The free electrons' damping isn't calculated, but taken as 0.1 eV. The transitions between bands are smeared by 0.1 eV, and their lifetimes, which would smooth peaks and dips, are left out.", "A reflectance is a flat surface's at normal incidence, and the colour is that of its mirror reflection in daylight. They and ε are means over polarisations. The film is free-standing and has that mean ε, and the sunlight is AM1.5G. The sphere is far smaller than the wavelength, and a value for a range is a mean over photon energy. The dip is the lowest clear local minimum from 390 to 750 nm, and its place is only rough.", "The lowest plasmon is taken as the first energy at which ε₁ rises through zero with an ε₂ under 2, or under 5 if that zero is sharp. The strongest peak of energy loss can lie far higher. Over 8 eV ε₁ often grazes zero, so the plasmon can be many eV wide, and another zero could have counted. Its energy hasn't been tested against measurement."], "structure": {"cell": {"a": 5.443, "b": 4.403, "c": 6.267, "beta": 90.54}, "sites": [["Zr", "1a", 0, 0, 0], ["Zr", "1a", 0.2269, 0, 0.5023], ["Zr", "1b", 0.5109, 0.5, 0.1432], ["Zr", "1b", 0.7116, 0.5, 0.6563], ["Rh", "1a", 0.5252, 0, 0.8722], ["Pd", "1a", 0.7101, 0, 0.3739], ["Pd", "1b", 0.0221, 0.5, 0.2853], ["Pd", "1b", 0.2011, 0.5, 0.7785]], "relaxed_in": "r²SCAN", "starting_structure": "a guess, made by putting other elements into another crystal's structure, and relaxing or resizing it with learned potentials"}, "values": {"unscreened_plasma_energy_of_free_electrons_eV": 2.91, "least_unscreened_plasma_energy_over_polarisations_eV": 2.73, "polarisation_of_plasmon_and_onset": "in the direction in which the crystal conducts best", "lowest_plasmon_eV": 14.21, "interband_onset_eV": null, "reflectance_percent": {"450 nm": 43, "550 nm": 52, "633 nm": 54, "650 nm": 55}, "permittivity_at_633_nm": {"ε1": -0.72, "ε2": 21}, "dip_in_reflectance": {"wavelength_nm": 450, "reflectance_percent": 43}, "interband_ε2": {"0.5 eV": 70, "0.75 eV": 44, "1 eV": 32, "1.25 eV": 31, "1.5 eV": 26, "2 eV": 20, "3 eV": 14, "5 eV": 11}, "plasmonic_quality_−ε1/ε2_at_633_nm": 0.03, "colour_CIELAB": {"L*": 77, "a*": -1, "b*": 7, "C*": 7}, "sunlight_absorbed_by_an_opaque_piece_percent": 44, "daylight_through_a_10_nm_film_percent": 25, "width_of_hyperbolic_range_eV": 0.0, "absorption_of_a_small_sphere_in_water_um2_per_um3": {"400 to 700 nm": 15, "700 to 1350 nm": 5.1}, "mean_interband_ε2_from_800_to_2500_nm": 38}, "ground_state": {"method": "r²SCAN", "program": "dft", "energy_above_hull_meV_per_atom": 1, "magnetic_order": "none"}, "notes_on_the_results": {"notes": ["The free electrons' plasma energy is 2.91 eV (3.2 nearly perpendicular to the bc plane, 2.8 at 3° from c and 2.7 along b). The plasmon is given for light polarised in the direction in which the crystal conducts best. That polarisation's ε₁ first rises through zero at 2.65 eV, but with an ε₂ of 11 that is too damped to count as a plasmon. The lowest zero that is sharp, or has little loss, is the plasmon at 14.21 eV.", "For light polarised in the direction in which the crystal conducts best, the ε₂ of the transitions between bands is already over 1 at 0.3 eV, the lowest energy that is looked at, so no onset is given. A clear window, in which it stays under 1 just above the plasmon, is looked for only where the plasmon lies under 5 eV.", "At 633 nm, by axis, ε is −4.2 + 25i at 22° from c, −0.23 + 20i at 23° from a and 2.3 + 17i along b. Depending on the polarisation, the reflectance runs from 49 to 60%, a contrast of 11 points.", "The absorption of a small sphere of it in water has no strong, clear peak between 0.5 and 5 eV, but rises to 49 μm² per μm³ by 5 eV. The sphere's plasmon needs ε₁ near −3.5 and a small ε₂.", "From 0.93 eV to 2.96 eV, ε₁ is negative for one polarisation and positive for another, and that is the widest of several such stretches. But to count as hyperbolic it has to be larger in size than ε₂ in both, and no such range is 0.05 eV wide. Within that stretch it comes nearest at 2.52 eV, where ε is −4.0 + 15i at 13° from c and 4.0 + 14i along b."]}, "run_times": {"this_property": ["r²SCAN single point with independent-particle optics (8 atoms, 392 k-points, 196-point k-mesh for the optics, 145 bands, k·p interpolation between the k-points): 3.1 min on 4 vCPUs (AMD EPYC)."]}}